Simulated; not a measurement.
{"formula": "Zr2AuGa2", "space_group": "P4/mbm", "property": "relaxed structure and formation energy", "method": {"name": "r²SCAN", "program": "our DFT code", "known_error": "On alloys and other crystals with few anions or none in our tests, it missed measured formation enthalpies by 0.05 eV per atom and volumes by 1.5% on average. Its competing phases and elements may have used any of our builds. Put on one zero, their energies agreed within 0.13 meV per atom in nine of ten, but about one magnetic run in fifty ended in another state."}, "notes": ["A learned potential took the relaxation's first steps, and DFT finished it. No distortion of lower symmetry was looked for, except any that an order of spins or orbitals brings, so the crystal may be unstable against one.", "The values with spin–orbit coupling rest on a further run, with no atom moved. All the others leave it out. In our tests on six compounds, our DFT code and VASP differed by 0.01 eV per atom on average in the coupling's effect on the formation energy.", "The hull is built from a list of measured and predicted phases of these elements, in the same method. Most of those were relaxed by a learned potential and then loosely by DFT, which in a few left the potential's cell as it was.", "In our tests the cohesive energies of 22 transition metals missed by 0.4 eV per atom on average, and a compound carries its elements' errors in proportion.", "The states at the Fermi level are averaged over about 0.1 eV.", "The formation energy is relative to ω-Zr (lower in r²SCAN than its usual form), fcc Au and α-Ga.", "Our list of phases has no other structure of this formula, so none was compared."], "values": {"formation_energy_eV_per_atom": -0.693, "energy_above_hull_meV_per_atom": 5, "cohesive_energy_eV_per_atom": 4.79, "band_gap_eV": 0.0, "states_at_fermi_level_per_eV_per_atom": 0.29, "unenhanced_sommerfeld_coefficient_mJ_per_K2_per_mol_of_atoms": 0.67, "density_g_per_cm3": 9.37, "volume_Å3_per_atom": 18.39, "magnetic_order": "none", "formation_energy_with_spin_orbit_eV_per_atom": -0.711, "band_gap_with_spin_orbit_eV": 0.0, "states_at_fermi_level_with_spin_orbit_per_eV_per_atom": 0.29, "dimensions_of_bonding": 3, "is_polar": false, "nearest_neighbours_Å": {"Ga–Ga": 2.5, "Au–Ga": 2.58, "Zr–Ga": 2.81}, "neighbours": {"Zr": "6 Ga (2 at 2.81 and 4 at 2.90 Å), 5 Zr (1 at 3.13 and 4 at 3.49 Å) and 4 Au at 3.24 Å", "Au": "4 Ga at 2.58 Å and 8 Zr at 3.24 Å [cuboctahedron]", "Ga": "1 Ga at 2.50 Å, 2 Au at 2.58 Å and 6 Zr (2 at 2.81 and 4 at 2.90 Å)"}, "lowest_mixture_of_other_formulas": [{"formula": "ZrAuGa", "space_group": "P-6m2", "share_of_atoms": 0.6, "formation_energy_eV_per_atom": -0.68, "structure_is_from": "the Materials Project"}, {"formula": "ZrGa", "space_group": "I4_1/amd", "share_of_atoms": 0.4, "formation_energy_eV_per_atom": -0.724, "structure_is_from": "the Materials Project"}], "energy_above_that_mixture_meV_per_atom": 5}, "structure": {"cell": {"a": 6.617, "c": 4.2}, "sites": [["Zr", "4g", 0.1672, 0.6672, 0], ["Au", "2b", 0, 0, 0.5], ["Ga", "4h", 0.3665, 0.8665, 0.5]], "relaxed_in": "r²SCAN", "before_relaxation": {"source": "a calculated one from the Alexandria database", "space_group": "P4/mbm", "cell": {"a": 6.685, "c": 4.201}, "sites": [["Zr", "4g", 0.1671, 0.6671, 0], ["Au", "2b", 0, 0, 0.5], ["Ga", "4h", 0.3664, 0.8664, 0.5]]}}, "notes_on_the_results": {"notes": ["The relaxed crystal is itself among the listed phases, one from Alexandria.", "No lower state came from starting with parallel spins.", "Its electrons could fill whole bands, but these overlap the next by at least 1.57 eV."]}, "run_times": {"relaxation_and_ground_state": ["The learned potential PET-MAD, first guess at the structure, which DFT may not use (10 atoms): 12 s on 4 vCPUs (AMD EPYC).", "Our DFT code, r²SCAN single point, 5 runs (10 atoms): from 11 s (48 k-points, spin-polarised) to 20 s (504 k-points) on 4 vCPUs (AMD EPYC), summing to 74 s.", "Our DFT code, r²SCAN relaxation (10 atoms, 192 k-points, 6 steps): 21 s on 4 vCPUs (AMD EPYC).", "Our DFT code, r²SCAN single point with band energies (10 atoms, 250 k-points, bands at 138 k-points): 9 s on 16 vCPUs (AMD EPYC).", "Our DFT code, r²SCAN single point with density of states (10 atoms, 108 k-points, 864-point k-mesh for the density of states): 19 s on 4 vCPUs (AMD EPYC).", "Our DFT code, r²SCAN+SOC single point with density of states (10 atoms, 108 k-points, 864-point k-mesh for the density of states): 22 s on 16 vCPUs (AMD EPYC).", "Together these used 17 vCPU-minutes."]}}